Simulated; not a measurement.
{"formula": "AgAuBi", "space_group": "P4/nmm", "property": "electric field gradients and quadrupole couplings", "method": {"name": "r²SCAN", "program": "dft", "known_error": "In our tests on 74 crystals, 83 quadrupole couplings of various elements lay typically 10% from the measured ones, and within 25% four times in five, though small ones can be far off."}, "notes": ["The gradients are for atoms at rest. Vzz is the tensor's principal value of largest size. A coupling is the size of eQVzz/h, for the isotope's tabulated quadrupole moment Q (Stone, IAEA, INDC(NDS)-0833, 2021, and for Bi arXiv:2503.19488). The gradients are calculated with harder PAW data than usual, which can change the gradients at elements other than Bi by about a tenth.", "Spin–orbit coupling is left out, which can move the gradients at and beside Au and Bi. In our tests it moved some heavy elements' by next to nothing, and Bi's in Bi₂Se₃ by over half."], "caution": "Some of these results are doubtful; see the notes after them.", "values": {"sites": {"Ag": {"Vzz_1e21_V_per_m2": 0.1, "asymmetry": 0.0}, "Au": {"Vzz_1e21_V_per_m2": null}, "Bi": {"Vzz_1e21_V_per_m2": -4.35, "asymmetry": 0.0, "Vzz_axis": "along c (towards a neighbouring Au)", "isotope": "209Bi", "quadrupole_coupling_size_MHz": 44.4, "highest_NQR_line_MHz": 7.39}}}, "structure": {"origin_choice": 2, "cell": {"a": 4.28, "c": 7.249}, "sites": [["Ag", "2a", 0.75, 0.25, 0], ["Au", "2c", 0.25, 0.25, 0.2672], ["Bi", "2c", 0.25, 0.25, 0.6733]], "relaxed_in": "r²SCAN", "starting_structure": "a calculated one from the Alexandria database"}, "ground_state": {"method": "r²SCAN", "program": "dft", "energy_above_hull_meV_per_atom": 65, "magnetic_order": "none"}, "notes_on_the_results": {"notes": ["In 10²¹ V/m², Vzz comes out as −0.45 (asymmetry 0.00) at Au. That isn't given as a value, since it changes much with the k-points.", "By Löwdin's projections, Bi's p orbital along the axis of Vzz holds 1.16 electrons, and the two across it 1.11 each on average. These counts move charge from anions to cations, so they compare only between sites with like neighbours, and to about 0.03 electron. In our tests an imbalance of under 0.2 electron followed the gradient poorly.", "At Ag, a coarser mesh of k-points may change the gradient by up to a quarter, or by 0.04 × 10²¹ V/m² where it is small."]}, "run_times": {"this_property": ["r²SCAN single point with electric field gradients (6 atoms, 3,072 k-points, 800 eV cutoff): 28 s on 16 vCPUs (AMD EPYC).", "r²SCAN single point with electric field gradients (6 atoms, 1,440 k-points, 800 eV cutoff): 44 s on 4 vCPUs (AMD EPYC).", "r²SCAN single point (6 atoms, 640 k-points): 16 s on 4 vCPUs (AMD EPYC).", "Together these used 11 vCPU-minutes."]}}